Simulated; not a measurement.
{"formula": "Pd6SnTe", "space_group": "P4/mmm", "property": "relaxed structure and formation energy", "method": {"name": "r²SCAN", "program": "dft", "known_error": "On alloys and other crystals with few anions or none in our tests, it missed measured formation enthalpies by 0.05 eV per atom and volumes by 1.5% on average. Its competing phases and elements may have used any of our builds. Put on one zero, their energies agreed within 0.13 meV per atom in nine of ten, but about one magnetic run in fifty ended in another state."}, "notes": ["A learned potential took the relaxation's first steps, and DFT finished it. No distortion of lower symmetry was looked for, except any that an order of spins or orbitals brings, so the crystal may be unstable against one.", "The values with spin–orbit coupling rest on a further run, with no atom moved. All the others leave it out.", "The hull is built from a list of measured and predicted phases of these elements, in the same method. Most of those were relaxed by a learned potential and then loosely by DFT, which in a few left the potential's cell as it was.", "In our tests the cohesive energies of 22 transition metals missed by 0.4 eV per atom on average, and a compound carries its elements' errors in proportion.", "The states at the Fermi level are averaged over about 0.1 eV.", "A label such as Pd1 counts that element's sites, in the structure's order.", "The formation energy is relative to fcc Pd (ferromagnetic in r²SCAN, unlike the real metal; the moments lower that metal by about 10 meV per Pd atom), grey Sn and trigonal Te.", "Our list of phases has no other structure of this formula, so none was compared."], "values": {"formation_energy_eV_per_atom": -0.323, "energy_above_hull_meV_per_atom": 65, "cohesive_energy_eV_per_atom": 4.09, "band_gap_eV": 0.0, "states_at_fermi_level_per_eV_per_atom": 0.62, "unenhanced_sommerfeld_coefficient_mJ_per_K2_per_mol_of_atoms": 1.46, "density_g_per_cm3": 11.18, "volume_Å3_per_atom": 16.42, "magnetic_order": "none", "formation_energy_with_spin_orbit_eV_per_atom": -0.315, "band_gap_with_spin_orbit_eV": 0.0, "states_at_fermi_level_with_spin_orbit_per_eV_per_atom": 0.63, "dimensions_of_bonding": 3, "is_polar": false, "nearest_neighbours_Å": {"Pd–Pd": 2.81, "Pd–Sn": 2.81, "Pd–Te": 2.85}, "neighbours": {"Pd1": "8 Pd at 2.81 Å and 4 Sn at 2.85 Å [cuboctahedron]", "Pd2": "4 Te at 2.85 Å and 8 Pd at 2.90 Å", "Pd3": "8 Pd (2 at 2.81, 4 at 2.85 and 2 at 2.90 Å), 2 Sn at 2.81 Å and 2 Te at 2.90 Å", "Sn": "12 Pd (8 at 2.81 and 4 at 2.85 Å) [cuboctahedron]", "Te": "12 Pd (4 at 2.85 and 8 at 2.90 Å) [TePd₁₂ cuboctahedron]"}, "lowest_mixture_of_other_formulas": [{"formula": "Pd3Sn", "space_group": "Pm-3m", "share_of_atoms": 0.5, "formation_energy_eV_per_atom": -0.5, "structure_is_from": "the Materials Project"}, {"formula": "Pd5Te", "space_group": "C2/m", "share_of_atoms": 0.321, "formation_energy_eV_per_atom": -0.208, "structure_is_by_analogy": true}, {"formula": "Pd3Te2", "space_group": "R32", "share_of_atoms": 0.179, "formation_energy_eV_per_atom": -0.398, "structure_is_from": "OQMD"}], "energy_above_that_mixture_meV_per_atom": 65}, "structure": {"cell": {"a": 4.027, "c": 8.102}, "sites": [["Pd", "1a", 0, 0, 0], ["Pd", "1b", 0, 0, 0.5], ["Pd", "4i", 0, 0.5, 0.2428], ["Sn", "1c", 0.5, 0.5, 0], ["Te", "1d", 0.5, 0.5, 0.5]], "relaxed_in": "r²SCAN", "before_relaxation": {"source": "a calculated one from the Alexandria database", "space_group": "P4/mmm", "cell": {"a": 4.06, "c": 8.163}, "sites": [["Pd", "1a", 0, 0, 0], ["Pd", "1b", 0, 0, 0.5], ["Pd", "4i", 0, 0.5, 0.2443], ["Sn", "1c", 0.5, 0.5, 0], ["Te", "1d", 0.5, 0.5, 0.5]]}}, "notes_on_the_results": {"notes": ["Through its 4 Te, Pd2 shares edges with 12 Pd, and corners with 20 Pd (Pd–Te–Pd 119 to 180°). Through its 2 Te, Pd3 shares edges with 3 Pd, and corners with 16 Pd (Pd–Te–Pd 59 to 180°). That count leaves out Sn.", "No lower state came from starting with parallel spins."]}, "run_times": {"relaxation_and_ground_state": ["The learned potential PET-MAD, first guess at the structure, which DFT may not use (8 atoms): 10 s on 4 vCPUs (Intel Xeon).", "r²SCAN single point, 5 runs (8 atoms): from 8 s (216 k-points, light settings) to 16 s (648 k-points) on 4 vCPUs (AMD EPYC), summing to 60 s.", "r²SCAN relaxation (8 atoms, 294 k-points, 6 steps): 22 s on 4 vCPUs (AMD EPYC).", "r²SCAN relaxation (8 atoms, 648 k-points, 4 steps): 11 s on 16 vCPUs (AMD EPYC).", "r²SCAN single point with band energies (8 atoms, 384 k-points, bands at 160 k-points): 21 s on 4 vCPUs (AMD EPYC).", "r²SCAN single point with density of states (8 atoms, 144 k-points, 1,152-point k-mesh for the density of states): 15 s on 4 vCPUs (AMD EPYC).", "r²SCAN+SOC single point with density of states (8 atoms, 144 k-points, 1,152-point k-mesh for the density of states): 19 s on 16 vCPUs (AMD EPYC).", "Together these used 17 vCPU-minutes."]}}